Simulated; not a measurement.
{"formula": "CaLaPd5P2", "space_group": "P4/mmm", "property": "Bader charges", "method": {"name": "r²SCAN, with Bader's analysis of the density", "program": "our DFT code", "known_error": "In our tests on over 100 crystals, our DFT code's and VASP's mean charges of an element differed by 0.01 e in the median, and by about 0.3 e at most, in perchlorates, where our DFT code's match a calculation with all the electrons."}, "notes": ["Sites are numbered by element in the order of the structure's list, and are given only where an element's atoms differ by 0.05 e or more.", "A Bader charge is not an oxidation state: in a salt it's usually smaller, and in an alloy it also counts how the atoms share the space.", "Our own script averages the atoms' charges, and gives any maximum of the density on a bond between two like atoms of a non-metal or metalloid to those atoms.", "Electrons between the atoms, as in an electride, count as an atom's unless the density has a maximum there."], "values": {"mean_charges_e": {"Ca": 1.35, "La": 1.67, "Pd": -0.43, "P": -0.44}, "charges_of_unlike_sites_e": {"Pd1": -0.5, "Pd2": -0.41}, "mean_basin_volumes_Å3": {"Ca": 11.8, "La": 19.3, "Pd": 18.6, "P": 15.9}}, "structure": {"cell": {"a": 4.228, "c": 8.725}, "sites": [["Ca", "1a", 0, 0, 0], ["La", "1b", 0, 0, 0.5], ["Pd", "1c", 0.5, 0.5, 0], ["Pd", "4i", 0, 0.5, 0.2325], ["P", "2h", 0.5, 0.5, 0.3674]], "relaxed_in": "r²SCAN", "starting_structure": "a calculated one from the Alexandria database"}, "ground_state": {"method": "r²SCAN", "program": "our DFT code", "energy_above_hull_meV_per_atom": 66, "magnetic_order": "none"}, "run_times": {"this_property": ["Our DFT code, r²SCAN single point with Bader charges (9 atoms, 576 k-points): 25 s on 4 vCPUs (AMD EPYC)."]}}